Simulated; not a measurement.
{"formula": "C14H12N2O5", "space_group": "P-1", "property": "effective masses", "method": {"name": "r²SCAN+rVV10 without spin–orbit coupling or phonons, as the bare bands' conductivity masses, averaged over each edge's carriers at 300 K", "program": "The DFT code and BoltzTraP2 26.3.1"}, "notes": ["A carrier's mass is the harmonic mean over directions.", "The distance to the next band is the least at one k-point, among the states within 0.1 eV of the edge.", "A density-of-states mass gives the effective density of states at 300 K, and can lie under the conductivity mass where a band isn't parabolic.", "Values are capped at 50 mₑ. A heavier mass is only rough, and the interpolation's noise can make it far too light.", "Coordinates of k are in the reciprocal axes of the conventional cell.", "The remaining notes are on the crystal's structure and ground state.", "In a crystal of molecules, the gap in r²SCAN+rVV10 was typically 35 to 45% narrower than by G₀W₀ in our tests."], "values": {"electron_mass_mₑ": 19, "electron_masses_by_direction_mₑ": {"at 11° from [110]": 13, "at 23° from [1−10]": 22, "at 10° from the normal to the ab plane": 34}, "electron_density_of_states_mass_mₑ": 11, "effective_density_of_conduction_states_at_300_K_per_cm3": 9.7e+20, "conduction_bottom_at": "zone-boundary point k = (0.5, 0.5, 0)", "distance_to_the_next_conduction_band_eV": 0.02, "hole_mass_mₑ": 14, "hole_masses_by_direction_mₑ": {"at 6° from a": 7.1, "at 16° from the normal to the ac plane": 13, "normal to the ab plane": "over 50"}, "hole_density_of_states_mass_mₑ": 7.4, "effective_density_of_valence_states_at_300_K_per_cm3": 5e+20, "valence_top_at": "zone-boundary point k = (0.5, 0.5, 0)", "distance_to_the_next_valence_band_eV": 0.1}, "structure": {"cell": {"a": 5.243, "b": 9.255, "c": 13.449, "alpha": 74.46, "beta": 87.19, "gamma": 76.72}, "sites": [["C", "2i", 0.0023, 0.3448, 0.378], ["C", "2i", 0.1086, 0.777, 0.5496], ["C", "2i", 0.1183, 0.0825, 0.8218], ["C", "2i", 0.2757, 0.6024, 0.1253], ["C", "2i", 0.2914, 0.8489, 0.5654], ["C", "2i", 0.3008, 0.651, 0.0202], ["C", "2i", 0.2852, 0.1896, 0.7832], ["C", "2i", 0.323, 0.2429, 0.6778], ["C", "2i", 0.3931, 0.1984, 0.961], ["C", "2i", 0.4165, 0.6551, 0.1893], ["C", "2i", 0.4171, 0.2421, 0.8525], ["C", "2i", 0.4387, 0.8314, 0.6607], ["C", "2i", 0.4695, 0.7492, 0.977], ["C", "2i", 0.4835, 0.3444, 0.6422], ["H", "2i", 0.0273, 0.8109, 0.472], ["H", "2i", 0.0959, 0.0374, 0.9043], ["H", "2i", 0.1518, 0.5243, 0.1611], ["H", "2i", 0.1927, 0.6125, 0.9694], ["H", "2i", 0.2308, 0.2049, 0.6227], ["H", "2i", 0.245, 0.0795, 0.2507], ["H", "2i", 0.2486, 0.6724, 0.7343], ["H", "2i", 0.2803, 0.5255, 0.3283], ["H", "2i", 0.2648, 0.1237, 0.9971], ["H", "2i", 0.3427, 0.9342, 0.4995], ["H", "2i", 0.4916, 0.7817, 0.8941], ["H", "2i", 0.5145, 0.3885, 0.5606], ["O", "2i", 0.072, 0.6072, 0.7165], ["O", "2i", 0.149, 0.0613, 0.1932], ["O", "2i", 0.1667, 0.396, 0.4147], ["O", "2i", 0.406, 0.7313, 0.745], ["O", "2i", 0.4054, 0.0838, 0.3447], ["N", "2i", 0.0046, 0.9603, 0.242], ["N", "2i", 0.3917, 0.6078, 0.2936]], "relaxed_in": "r²SCAN+rVV10", "starting_structure": "a measured one from the Crystallography Open Database"}, "ground_state": {"method": "r²SCAN+rVV10", "program": "dft", "energy_above_hull_meV_per_atom": 266, "magnetic_order": "none"}, "notes_on_the_results": {"notes": ["Holes, whose edge lies at the zone-boundary point k = (0.5, 0.5, 0): 7.07 mₑ at 6° from a, 13.3 at 16° from the normal to the ac plane and 490 normal to the ab plane, with a harmonic mean of 13.7. Their density-of-states mass, with all bands and valleys, is 7.36 mₑ. At the edge's own wavevector, the next band lies 0.17 eV lower. Among the states within 0.1 eV of the edge, that vertical distance falls to about 0.10 eV.", "The remaining notes are on the crystal's structure and ground state.", "Its volume ends 8% smaller than in the measured structure from which it began. The calculation leaves out thermal and zero-point expansion."], "on_the_method": {"known_error": "We have no test on crystals of molecules or on bands as narrow as its electrons' and holes', whose masses depend strongly on the functional, and whose real carriers often hop as small polarons."}}, "run_times": {"this_property": ["r²SCAN+rVV10 single point with band energies, 4 runs (66 atoms, 24 k-points): from 40 s (bands at 52 k-points) to 87 s (bands at 134 k-points) on 16 vCPUs, summing to 4.2 min.", "BoltzTraP2, band interpolation and Boltzmann transport (66 atoms, 6 bands, 150 irreducible k-points): 3 s on 4 vCPUs (AMD EPYC).", "Together these used 68 vCPU-minutes."]}}